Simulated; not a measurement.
{"formula": "RhAu2Ga8", "space_group": "C2/m", "property": "electric field gradients and quadrupole couplings", "method": {"name": "r²SCAN", "program": "dft", "known_error": "These runs use's own PAW data, which differ from the ground state's."}, "notes": ["The gradients are for atoms at rest. Vzz is the tensor's principal value of largest size. A coupling is the size of eQVzz/h, for the isotope's tabulated quadrupole moment Q (Stone, IAEA, INDC(NDS)-0833, 2021). A site's number counts its element's sites in the structure's order.", "Spin–orbit coupling is left out, which can move the gradients at and beside Au. In our tests it moved some heavy elements' by next to nothing, and Bi's in Bi₂Se₃ by over half."], "caution": "Some of these results are doubtful; see the notes after them.", "values": {"sites": {"Rh": {"Vzz_1e21_V_per_m2": 2.33, "asymmetry": 0.59}, "Au": {"Vzz_1e21_V_per_m2": 7.34, "asymmetry": 0.07, "Vzz_axis": "at 54° to its shortest bond (to Ga)", "isotope": "197Au", "quadrupole_coupling_size_MHz": 97.1, "highest_NQR_line_MHz": 48.6}, "Ga1": {"Vzz_1e21_V_per_m2": -9.72, "asymmetry": 0.74, "isotope": "69Ga", "quadrupole_coupling_size_MHz": 40.2, "highest_NQR_line_MHz": 21.8}, "Ga2": {"Vzz_1e21_V_per_m2": -3.34, "asymmetry": 0.47, "isotope": "69Ga", "quadrupole_coupling_size_MHz": 13.8, "highest_NQR_line_MHz": 7.17}, "Ga3": {"Vzz_1e21_V_per_m2": -2.1, "asymmetry": 0.91, "isotope": "69Ga", "quadrupole_coupling_size_MHz": 8.7, "highest_NQR_line_MHz": 4.91}, "Ga4": {"Vzz_1e21_V_per_m2": 12.4, "asymmetry": 0.23, "isotope": "69Ga", "quadrupole_coupling_size_MHz": 51.1, "highest_NQR_line_MHz": 25.8}}}, "structure": {"cell": {"a": 18.702, "b": 3.976, "c": 5.392, "beta": 105.47}, "sites": [["Rh", "2a", 0, 0, 0], ["Au", "4i", 0.3235, 0, 0.3232], ["Ga", "4i", 0.1032, 0, 0.4012], ["Ga", "4i", 0.1319, 0, 0.9384], ["Ga", "4i", 0.2812, 0, 0.7597], ["Ga", "4i", 0.4826, 0, 0.2599]], "relaxed_in": "r²SCAN", "starting_structure": "a calculated one from the Alexandria database"}, "ground_state": {"method": "r²SCAN", "program": "dft", "energy_above_hull_meV_per_atom": 99, "magnetic_order": "none"}, "notes_on_the_results": {"notes": ["By Löwdin's projections in the DFT code, Au's d orbitals hold 9.52 electrons, and dxy + dx²−y² − (dxz + dyz)/2 − dz² is −0.05, with z along the axis of Vzz. These counts move charge from anions to cations, so they compare only between sites with like neighbours, and to about 0.03 electron. A positive imbalance makes Vzz more positive, but uneven p orbitals, which aren't counted, often outweigh it.", "The gradient at Au is less sure than the known error says. Those of linear gold(I) were 11 to 38% too small, and those of square-planar gold(III) up to 1.9 mm/s off, most of all where the measured one is near zero.", "At Rh, Ga1, Ga2, Ga3 and Ga4, a coarser mesh of k-points may change the gradient by up to a quarter, or by 0.04 × 10²¹ V/m² where it is small.", "Where the asymmetry is near 1, Vzz's sign and axis say little."]}, "run_times": {"this_property": ["r²SCAN single point with electric field gradients (11 atoms, 960 k-points): 1.8 min on 4 vCPUs (Intel Xeon).", "r²SCAN single point with electric field gradients on a coarser k-mesh as a check (11 atoms, 512 k-points): 94 s on 4 vCPUs (Intel Xeon).", "r²SCAN single point (11 atoms, 560 k-points): 46 s on 16 vCPUs (Intel Xeon).", "Together these used 26 vCPU-minutes."]}}